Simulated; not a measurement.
{"formula": "Ag2ZrIn", "space_group": "Fm-3m", "property": "Bader charges", "method": {"name": "r²SCAN, with Bader's analysis of the density", "program": "our DFT code", "known_error": "In our tests on over 100 crystals, our DFT code's and VASP's mean charges of an element differed by 0.01 e in the median, and by about 0.3 e at most, in perchlorates, where our DFT code's match a calculation with all the electrons."}, "notes": ["A Bader charge is not an oxidation state: in a salt it's usually smaller, and in an alloy it also counts how the atoms share the space.", "Our own script averages the atoms' charges, and gives any maximum of the density on a bond between two like atoms of a non-metal or metalloid to those atoms.", "Electrons between the atoms, as in an electride, count as an atom's unless the density has a maximum there."], "values": {"mean_charges_e": {"Ag": -0.79, "Zr": 1.51, "In": 0.07}, "mean_basin_volumes_Å3": {"Ag": 20.9, "Zr": 15.4, "In": 20.0}}, "structure": {"cell": {"a": 6.758}, "sites": [["Ag", "8c", 0.25, 0.25, 0.25], ["Zr", "4a", 0, 0, 0], ["In", "4b", 0.5, 0.5, 0.5]], "relaxed_in": "r²SCAN", "starting_structure": "a calculated one from the Alexandria database"}, "ground_state": {"method": "r²SCAN", "program": "our DFT code", "energy_above_hull_meV_per_atom": 60, "magnetic_order": "none"}, "run_times": {"this_property": ["Our DFT code, r²SCAN single point with Bader charges (4 atoms, 14×14×14 k-mesh): 8 s on 4 vCPUs (AMD EPYC)."]}}